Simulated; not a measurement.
{"formula": "YSc5Ni2", "space_group": "Cmcm", "property": "relaxed structure and formation energy", "method": {"name": "r²SCAN", "program": "dft", "known_error": "On alloys and other crystals with few anions or none in our tests, it missed measured formation enthalpies by 0.05 eV per atom and volumes by 1.5% on average. Its competing phases and elements may have used any of our builds. Put on one zero, their energies agreed within 0.13 meV per atom in nine of ten, but about one magnetic run in fifty ended in another state."}, "notes": ["A learned potential took the relaxation's first steps, and DFT finished it. No distortion of lower symmetry was looked for, except any that an order of spins or orbitals brings, so the crystal may be unstable against one.", "The hull is built from a list of measured and predicted phases of these elements, in the same method. Most of those were relaxed by a learned potential and then loosely by DFT, which in a few left the potential's cell as it was.", "In our tests the cohesive energies of 22 transition metals missed by 0.4 eV per atom on average, and a compound carries its elements' errors in proportion.", "The states at the Fermi level are averaged over about 0.1 eV.", "A label such as Sc1 counts that element's sites, in the structure's order.", "The formation energy is relative to hcp Y (ferromagnetic in r²SCAN, unlike the real metal; the moments lower that metal by about 40 meV per Y atom), hcp Sc (ferromagnetic in r²SCAN, unlike the real metal; the moments lower that metal by about 40 meV per Sc atom) and ferromagnetic fcc Ni.", "Our list of phases has no other structure of this formula, so none was compared."], "caution": "Some of these results are doubtful; see the notes after them.", "values": {"formation_energy_eV_per_atom": -0.162, "energy_above_hull_meV_per_atom": 93, "cohesive_energy_eV_per_atom": 4.36, "band_gap_eV": 0.0, "states_at_fermi_level_per_eV_per_atom": 0.95, "unenhanced_sommerfeld_coefficient_mJ_per_K2_per_mol_of_atoms": 2.24, "density_g_per_cm3": 4.08, "volume_Å3_per_atom": 21.91, "magnetic_order": "antiferromagnetic", "kind_of_order_is_decided_in_this_method": true, "net_moment_μB_per_formula_unit": 0.0, "dimensions_of_bonding": 3, "is_polar": false, "nearest_neighbours_Å": {"Sc–Ni": 2.47, "Y–Ni": 3.08}, "neighbours": {"Y": "4 Ni at 3.08 Å, 5 Sc (1 at 3.21, 2 at 3.30 and 2 at 3.38 Å) and 2 Y at 3.47 Å", "Sc1": "2 Ni at 2.47 Å (114° apart), 6 Sc (4 at 3.18 and 2 at 3.47 Å) and 3 Y (1 at 3.21 and 2 at 3.30 Å)", "Sc2": "3 Ni (2 at 2.50 and 1 at 3.08 Å, the nearest two 88° apart), 9 Sc at 3.22 to 3.47 Å and 1 Y at 3.38 Å", "Sc3": "2 Ni at 2.73 Å (79° apart) and 10 Sc at 3.18 to 3.61 Å", "Ni": "6 Sc (5 at 2.47 to 2.73 and 1 at 3.08 Å) and 2 Y at 3.08 Å"}, "shortest_distances_of_other_pairs_Å": {"Ni–Ni": 3.47}, "lowest_mixture_of_other_formulas": [{"formula": "Sc3Ni", "space_group": "Pnma", "share_of_atoms": 0.5, "formation_energy_eV_per_atom": -0.257, "structure_is_by_analogy": true}, {"formula": "Sc2Ni", "space_group": "Pnma", "share_of_atoms": 0.375, "formation_energy_eV_per_atom": -0.337, "structure_is_by_analogy": true}, {"formula": "Y", "share_of_atoms": 0.125}], "energy_above_that_mixture_meV_per_atom": 93}, "structure": {"cell": {"a": 3.466, "b": 12.042, "c": 16.801}, "sites": [["Y", "4c", 0, 0.1432, 0.25], ["Sc", "4c", 0, 0.8766, 0.25], ["Sc", "8f", 0, 0.1607, 0.0494], ["Sc", "8f", 0, 0.436, 0.097], ["Ni", "8f", 0, 0.2347, 0.6263]], "relaxed_in": "r²SCAN", "before_relaxation": {"source": "a calculated one from the Alexandria database", "space_group": "Cmcm", "cell": {"a": 3.528, "b": 11.982, "c": 16.477}, "sites": [["Y", "4c", 0, 0.1427, 0.25], ["Sc", "4c", 0, 0.8774, 0.25], ["Sc", "8f", 0, 0.1553, 0.0442], ["Sc", "8f", 0, 0.4429, 0.1018], ["Ni", "8f", 0, 0.2387, 0.6224]]}}, "notes_on_the_results": {"notes": ["Only some starts reach its moments, and DFT often gives such a metal moments that the real one lacks, so this one's may not be real."]}, "run_times": {"relaxation_and_ground_state": ["The learned potential PET-OMat, first guess at the structure, which DFT may not use (16 atoms): 13 s on 4 vCPUs (AMD EPYC).", "r²SCAN single point, 2 runs (16 atoms): 65 s (40 k-points, spin-polarised) and 67 s (160 k-points, light settings) on 4 vCPUs (Intel Xeon).", "r²SCAN single point, 16 runs: from 27 s (16 atoms, 300 k-points) to 4.3 min (32 atoms, 160 k-points, spin-polarised) on 16 vCPUs (Intel Xeon), summing to 33 min.", "r²SCAN relaxation, 4 runs: from 52 s (16 atoms, 225 k-points, 6 steps) to 11 min (16 atoms, 320 k-points, spin-polarised, 6 steps) on 16 vCPUs, summing to 22 min.", "r²SCAN single point with band energies (32 atoms, 160 k-points, bands at 97 k-points, spin-polarised): 4.0 min on 16 vCPUs (Intel Xeon).", "Together these used 16 vCPU-hours."]}}